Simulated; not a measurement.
{"formula": "Sc6InGa5", "space_group": "Immm", "property": "relaxed structure and formation energy", "method": {"name": "r²SCAN", "program": "dft", "known_error": "On alloys and other crystals with few anions or none in our tests, it missed measured formation enthalpies by 0.05 eV per atom and volumes by 1.5% on average. Its competing phases and elements may have used any of our builds. Put on one zero, their energies agreed within 0.13 meV per atom in nine of ten, but about one magnetic run in fifty ended in another state."}, "notes": ["A learned potential took the relaxation's first steps, and DFT finished it. No distortion of lower symmetry was looked for, except any that an order of spins or orbitals brings, so the crystal may be unstable against one.", "The hull is built from a list of measured and predicted phases of these elements, in the same method. Most of those were relaxed by a learned potential and then loosely by DFT, which in a few left the potential's cell as it was.", "In our tests the cohesive energies of 22 transition metals missed by 0.4 eV per atom on average, and a compound carries its elements' errors in proportion.", "The states at the Fermi level are averaged over about 0.1 eV.", "A label such as Sc1 counts that element's sites, in the structure's order.", "The formation energy is relative to hcp Sc (ferromagnetic in r²SCAN, unlike the real metal; the moments lower that metal by about 40 meV per Sc atom), tetragonal In and α-Ga.", "Our list of phases has no other structure of this formula, so none was compared."], "structure": {"cell": {"a": 4.77, "b": 6.773, "c": 14.304}, "sites": [["Sc", "4g", 0, 0.2617, 0], ["Sc", "8l", 0, 0.2446, 0.3291], ["In", "2b", 0, 0.5, 0.5], ["Ga", "2c", 0.5, 0.5, 0], ["Ga", "4i", 0, 0, 0.1609], ["Ga", "4j", 0.5, 0, 0.3325]], "relaxed_in": "r²SCAN", "before_relaxation": {"source": "a calculated one from the Alexandria database", "space_group": "Immm", "cell": {"a": 4.803, "b": 6.772, "c": 14.419}, "sites": [["Sc", "4g", 0, 0.2614, 0], ["Sc", "8l", 0, 0.2448, 0.3291], ["In", "2b", 0, 0.5, 0.5], ["Ga", "2c", 0.5, 0.5, 0], ["Ga", "4i", 0, 0, 0.1615], ["Ga", "4j", 0.5, 0, 0.3326]]}}, "values": {"formation_energy_eV_per_atom": -0.598, "energy_above_hull_meV_per_atom": 64, "cohesive_energy_eV_per_atom": 3.99, "band_gap_eV": 0.0, "states_at_fermi_level_per_eV_per_atom": 0.44, "unenhanced_sommerfeld_coefficient_mJ_per_K2_per_mol_of_atoms": 1.05, "density_g_per_cm3": 5.27, "volume_Å3_per_atom": 19.25, "magnetic_order": "none", "dimensions_of_bonding": 3, "is_polar": false, "nearest_neighbours_Å": {"Sc–Ga": 2.88, "Sc–In": 2.97}, "neighbours": {"Sc1": "6 Ga (2 at 2.88, 2 at 2.89 and 2 at 2.91 Å), 2 In at 2.97 Å and 6 Sc (1 at 3.23, 4 at 3.42 and 1 at 3.54 Å)", "Sc2": "7 Ga at 2.89 to 2.95 Å, 1 In at 2.99 Å and 6 Sc at 3.29 to 3.46 Å", "In": "8 Sc (4 at 2.97 and 4 at 2.99 Å) and 6 Ga (4 at 3.31 and 2 at 3.39 Å)", "Ga1": "8 Sc (4 at 2.88 and 4 at 2.95 Å), 4 Ga at 3.38 Å and 2 In at 3.39 Å", "Ga2": "8 Sc (2 at 2.91, 2 at 2.92 and 4 at 2.95 Å) and 2 In at 3.31 Å", "Ga3": "8 Sc (4 at 2.89 and 4 at 2.90 Å) [cube]"}, "lowest_mixture_of_other_formulas": [{"formula": "ScGa", "space_group": "Cmcm", "share_of_atoms": 0.833, "formation_energy_eV_per_atom": -0.683, "structure_is_from": "the Materials Project"}, {"formula": "ScIn", "space_group": "P4/mmm", "share_of_atoms": 0.167, "formation_energy_eV_per_atom": -0.556, "structure_is_from": "the Materials Project"}], "energy_above_that_mixture_meV_per_atom": 64}, "notes_on_the_results": {"notes": ["No lower state came from starting with parallel or opposed spins."]}, "run_times": {"relaxation_and_ground_state": ["The learned potential PET-MAD, first guess at the structure, which DFT may not use (12 atoms): 11 s on 4 vCPUs (AMD EPYC).", "r²SCAN single point, 8 runs (12 atoms): from 11 s (144 k-points, light settings) to 27 s (144 k-points, spin-polarised, light settings) on 4 vCPUs (AMD EPYC), summing to 2.7 min.", "r²SCAN single point, 3 runs: from 10 s (12 atoms, 432 k-points) to 17 s (12 atoms, 144 k-points, spin-polarised, light settings) on 16 vCPUs (AMD EPYC), summing to 43 s.", "r²SCAN relaxation (12 atoms, 160 k-points, 4 steps): 10 s on 16 vCPUs (AMD EPYC).", "r²SCAN single point with band energies (12 atoms, 192 k-points, bands at 175 k-points): 14 s on 16 vCPUs (AMD EPYC).", "Together these used 29 vCPU-minutes."]}}